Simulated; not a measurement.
{"formula": "TaNiSe5", "space_group": "Cmcm", "property": "one free layer's structure and bands, and the energy to peel it off the crystal", "method": {"name": "r²SCAN+rVV10", "program": "dft", "known_error": "In our tests its exfoliation energies lay within the wide scatter of measurements for three crystals and 35% under the one measurement for a fourth, and of gapless layers only graphene has been compared, whose work function it put 0.3 eV too low."}, "notes": ["The layer's values leave out spin–orbit coupling.", "The shortest contact between the crystal's layers is Se–Se.", "The layer was relaxed with about 14 Å of vacuum between its images, keeping its symmetry, and wasn't tested for distortions or unstable vibrations. Its cell is converged to about 0.3% by its stress, with any steps made between relaxations in fixed cells.", "The space group and the ground state are the bulk crystal's, as are the sizes of the errors in the later notes, though their warnings about the method hold for the layer too."], "values": {"exfoliation_energy_meV_per_Å2": 20.6, "exfoliation_energy_meV_per_atom": 70, "layer_band_gap_eV": 0.0, "layer_states_at_fermi_level_per_eV_per_atom": 0.17, "layer_work_function_eV": 5.55, "layer_magnetic_order": "none", "layer_thickness_between_outermost_nuclei_Å": 4.0, "layer_strain_when_freed_percent": {"least": -0.4, "greatest": 0.1}, "layer_spacing_in_the_crystal_Å": 6.32, "shortest_contact_between_layers_Å": 3.75}, "structure": {"free_layer": {"layer_group_in_its_standard_setting": "pmma", "cell": {"a": 3.441, "b": 13.732, "gamma": 90.0}, "columns": ["element", "x", "y", "height_Å"], "atoms": [["Ni", 0.0, 0.0, 0.0], ["Ni", 0.0, 0.5, 0.0], ["Ta", 0.5, 0.25, -0.023], ["Ta", 0.5, 0.75, 0.023], ["Se", 0.0, 0.25, -1.998], ["Se", 0.0, 0.6427, -1.33], ["Se", 0.0, 0.8573, -1.33], ["Se", 0.5, 0.0761, -1.294], ["Se", 0.5, 0.4239, -1.294], ["Se", 0.5, 0.5761, 1.294], ["Se", 0.5, 0.9239, 1.294], ["Se", 0.0, 0.1427, 1.33], ["Se", 0.0, 0.3573, 1.33], ["Se", 0.0, 0.75, 1.998]], "relaxed_in": "r²SCAN+rVV10"}, "bulk_crystal": {"cell": {"a": 3.437, "b": 12.641, "c": 13.788}, "sites": [["Ni", "4a", 0, 0, 0], ["Ta", "4c", 0, 0.4941, 0.25], ["Se", "4c", 0, 0.8391, 0.25], ["Se", "8f", 0, 0.1023, 0.1441], ["Se", "8f", 0, 0.3969, 0.0742]], "relaxed_in": "r²SCAN+rVV10", "starting_structure": "a guess, made by putting other elements into another crystal's structure, and relaxing or resizing it with learned potentials"}}, "ground_state": {"method": "r²SCAN+rVV10", "program": "dft", "energy_above_hull_meV_per_atom": 6, "magnetic_order": "none"}, "run_times": {"this_property": ["r²SCAN+rVV10 single point, 10 runs (14 atoms): from 14 s (64 k-points, cell with vacuum) to 1.9 min (704 k-points) on 16 vCPUs, summing to 7.9 min.", "r²SCAN+rVV10 relaxation in a fixed cell, 4 runs (14 atoms, 64 k-points, cell with vacuum): from 18 s (4 steps) to 24 s (5 steps) on 16 vCPUs, summing to 84 s.", "r²SCAN+rVV10 single point with band energies (14 atoms, 64 k-points, bands at 72 k-points, cell with vacuum): 24 s on 16 vCPUs (AMD EPYC).", "Together these used 2.6 vCPU-hours."]}}